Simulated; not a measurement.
{"material": "amorphous SiO₂/largely crystalline HfO₂ with an oxide layer of 75% Be and 25% Ca", "family": "dipole layers between amorphous silica and largely crystalline hafnia", "design": {"dopant": "Be", "codopant": "Ca", "share": 25}, "added_cations_1e14_per_cm2": {"Be": 5.44, "Ca": 1.81}, "method": "Learned potentials made this structure. NEP89 quenched the two films, and PET-MAD relaxed them, and then, with every mass set to 25 u, melted the middle of the stack at 5000 K, held it at 3200 K for 4.5 ps, cooled it to 1400 K in 9 ps and then to 100 K, and relaxed it. r²SCAN at 500 eV (PAW, Γ point, dipole correction) then relaxed it for up to 12 steps, towards 0.12 eV/Å. Atoms tagged 0 stayed where the potentials put them, and those tagged 2 moved as one body. The undoped stacks' and crystalline oxides' values were calculated beforehand in the DFT code, with the same PAW files. A threshold shift is the vacuum step of a blank, which is the same stack with a layer of HfO₂, less this stack's.", "check_against_measurements": "This method missed its check: for six elements, differences between mean shifts were 0.32 V off, where 0.25 was allowed and predicting no change gives 0.44. That supports a large change's direction, and not its size. The other quantities are unchecked. No measured shift was compared for Be. No measured shift was compared for Ca.", "limits": "There is no silicon channel, gate metal or fixed charge, and the layer was put at the interface by hand. The potentials have no explicit long-range electrostatics. PET-MAD's energies favour large dipoles more than r²SCAN's do, so it probably exaggerates differences between layers. The slab's free faces can set its gap. The melt's height is fixed by an assumed volume for each oxide, which the added thickness mostly repeats.", "note": "This is one small glass. Its step scatters from glass to glass by 0.6 to 1.2 V, depending on the layer, so only the mean of many is a prediction. A state's shares are as the DFT code divides it among the atoms, and another division would give other shares.", "zero_of_the_shifts": "The blank only adds HfO₂ to HfO₂, which should shift nothing, yet its vacuum step lies 0.26 ± 0.05 V from that of the stack with no layer, for an unknown cause. So the zero of these shifts is unsure by about that much, and those from the blank were mostly more negative than the measured ones. This layer's mean shift is negative from the blank and positive from the stack with no layer, so the calculation doesn't show which way it moves a threshold.", "threshold_shift_of_all_cells_V": {"mean": -0.222, "standard_error": 0.069, "cells": 128, "mean_from_the_stack_with_no_layer": 0.042}, "r2SCAN": {"vacuum_step_hafnia_less_silica_eV": 1.557, "slab_gap_eV": 2.992, "highest_filled_state_shares": {"O": 0.94, "Si": 0.0, "Hf": 0.06, "Be": 0.0, "Ca": 0.0}, "lowest_empty_state_shares": {"O": 0.68, "Si": 0.28, "Hf": 0.0, "Be": 0.03, "Ca": 0.01}, "threshold_shift_V": -2.011, "largest_force_left_eV_per_angstrom": 0.068, "dopants": {"Be": {"effective_coordination_number": 3.07, "oxygen_bond_angstrom": 1.574, "share_of_its_oxygens_on_Si": 0.47, "share_of_its_oxygens_on_Hf": 0.53}, "Ca": {"effective_coordination_number": 5.43, "oxygen_bond_angstrom": 2.409, "share_of_its_oxygens_on_Si": 0.5, "share_of_its_oxygens_on_Hf": 0.5}}, "Si_O_Si_bridges": 42, "oxygens_on_one_Si": 11, "O_O_bonds": 0}, "structure_from_the_learned_potentials": {"cell_angstrom": [10.5, 10.5, 28.0], "elements": "O O Si Si Si O O O Si O O Si O O Si O Si O Si Si O O O O O Si O Si O O O O Si O Si Si O O Si O O O O Si O O O O O O Si O O Si O O O O O O Si O Si O Si Si O O O Si Si O O O O O O O Hf O O Hf O Hf O Hf Hf O Hf O Hf Hf O O Hf O O O Hf O O O O O O Hf O O Hf O O Hf O O Hf O Hf O Hf O Hf Hf Hf O Hf O Hf O O O Hf O O O O O O O O O Hf O O Hf Be O Ca Ca Be Be O O Be O Be O O Be O O", "tags": "1110001110011001101110100001111000000010001001111010111100111110101110002211112111212211122112112221222112211121111121111221221112121211221111121111111111111111", "positions_angstrom": [[8.145, 6.932, 9.234], [8.861, 2.382, 9.892], [0.342, 5.509, 10.864], [5.177, 0.056, 6.918], [10.236, 8.836, 7.304], [8.065, 0.122, 8.617], [2.974, 2.896, 12.192], [1.645, 10.207, 10.305], [6.179, 8.581, 12.163], [1.141, 4.42, 7.698], [4.697, 5.555, 5.738], [2.443, 4.253, 12.903], [5.069, 7.517, 12.674], [2.021, 5.082, 5.333], [1.091, 3.98, 6.131], [0.255, 8.588, 11.645], [1.521, 10.031, 14.848], [6.965, 6.523, 6.881], [0.131, 9.606, 10.4], [4.719, 4.73, 9.553], [1.194, 6.217, 9.653], [5.476, 10.496, 8.481], [10.074, 4.263, 10.18], [4.266, 1.364, 6.519], [8.49, 2.088, 6.888], [3.159, 6.142, 5.863], [2.283, 10.496, 5.548], [5.395, 0.196, 10.078], [1.232, 4.901, 12.039], [1.298, 2.252, 10.149], [4.68, 6.122, 10.446], [9.384, 10.019, 6.508], [2.674, 8.983, 6.061], [4.204, 9.258, 6.639], [2.622, 1.268, 6.531], [8.585, 3.684, 6.545], [8.774, 4.814, 7.725], [2.877, 6.382, 7.45], [2.242, 1.069, 9.701], [6.706, 0.15, 6.312], [2.934, 7.616, 5.179], [1.292, 8.655, 6.893], [9.386, 0.095, 10.881], [8.154, 0.487, 7.039], [1.854, 2.555, 5.953], [7.386, 7.63, 11.573], [3.156, 4.486, 9.2], [5.368, 9.346, 10.924], [5.079, 3.485, 10.537], [9.471, 7.399, 7.111], [4.404, 2.443, 11.601], [7.084, 4.106, 5.954], [7.541, 4.908, 10.735], [8.266, 0.876, 9.996], [6.757, 0.98, 10.572], [2.608, 7.421, 11.812], [10.009, 3.853, 5.698], [5.543, 4.683, 8.101], [2.017, 9.524, 13.344], [9.602, 6.385, 11.399], [8.082, 6.425, 10.77], [3.686, 5.287, 12.786], [1.457, 8.149, 12.707], [2.164, 1.002, 8.091], [4.014, 6.594, 11.894], [2.068, 5.464, 8.514], [9.484, 4.463, 14.452], [3.91, 1.151, 10.318], [5.294, 1.659, 12.582], [8.352, 6.4, 7.744], [6.032, 5.204, 6.628], [10.206, 9.215, 8.885], [9.386, 3.384, 21.176], [1.88, 10.244, 20.557], [9.969, 1.884, 19.272], [2.261, 10.198, 17.795], [0.398, 8.46, 18.412], [1.953, 6.106, 16.519], [3.322, 8.645, 21.006], [8.03, 9.141, 19.161], [7.536, 6.304, 14.292], [9.01, 8.605, 17.57], [9.964, 8.728, 22.821], [5.841, 3.755, 19.78], [1.91, 1.65, 22.482], [3.091, 1.608, 20.819], [6.182, 9.758, 16.106], [5.003, 5.74, 19.954], [3.19, 1.416, 17.46], [4.139, 3.426, 20.972], [8.697, 1.465, 20.971], [0.534, 0.16, 18.91], [5.703, 9.496, 18.026], [6.821, 4.801, 21.716], [5.914, 0.002, 19.904], [6.109, 1.162, 15.603], [9.776, 7.078, 20.935], [7.223, 7.791, 22.747], [5.948, 6.665, 21.796], [9.824, 10.492, 17.274], [9.891, 10.22, 20.681], [1.515, 3.6, 20.682], [1.991, 8.696, 22.636], [6.826, 1.942, 20.089], [10.39, 10.016, 14.75], [0.637, 6.971, 22.396], [1.734, 6.86, 20.697], [1.967, 1.807, 19.054], [5.671, 7.378, 18.803], [2.564, 4.814, 18.855], [1.903, 5.075, 22.705], [3.503, 4.723, 17.039], [9.702, 6.784, 16.451], [3.886, 2.67, 15.824], [5.888, 3.216, 15.673], [3.491, 8.116, 19.033], [8.73, 5.288, 20.937], [7.578, 4.534, 19.178], [0.798, 3.616, 18.695], [5.084, 3.656, 17.889], [2.136, 8.023, 17.553], [3.034, 5.221, 20.997], [0.522, 3.433, 22.376], [4.804, 4.956, 15.329], [8.393, 8.588, 21.342], [9.906, 1.468, 22.664], [0.407, 5.712, 15.251], [10.009, 5.117, 19.165], [7.284, 7.03, 17.443], [7.39, 10.381, 21.34], [6.097, 6.433, 15.682], [9.927, 5.259, 22.717], [7.245, 4.549, 16.408], [5.407, 8.436, 20.559], [7.357, 6.934, 20.272], [0.693, 7.141, 13.777], [3.952, 6.811, 22.057], [4.318, 0.069, 21.244], [2.082, 8.807, 15.752], [8.046, 9.256, 15.88], [8.629, 5.279, 17.637], [4.475, 1.255, 19.0], [1.941, 3.103, 16.971], [0.698, 10.318, 22.27], [2.342, 2.648, 15.34], [6.97, 3.54, 14.046], [7.318, 1.345, 13.566], [8.826, 8.255, 13.888], [9.628, 0.478, 15.77], [9.493, 3.229, 15.49], [6.92, 9.53, 13.208], [2.077, 1.005, 15.325], [8.537, 3.92, 10.216], [4.622, 6.468, 17.346], [10.443, 2.802, 10.012], [10.06, 4.032, 16.803], [1.892, 3.976, 14.406], [7.944, 4.772, 14.227], [5.333, 8.221, 15.336], [9.085, 1.806, 15.26]]}, "structure_after_r2SCAN": {"cell_angstrom": [10.5, 10.5, 28.0], "elements": "O O Si Si Si O O O Si O O Si O O Si O Si O Si Si O O O O O Si O Si O O O O Si O Si Si O O Si O O O O Si O O O O O O Si O O Si O O O O O O Si O Si O Si Si O O O Si Si O O O O O O O Hf O O Hf O Hf O Hf Hf O Hf O Hf Hf O O Hf O O O Hf O O O O O O Hf O O Hf O O Hf O O Hf O Hf O Hf O Hf Hf Hf O Hf O Hf O O O Hf O O O O O O O O O Hf O O Hf Be O Ca Ca Be Be O O Be O Be O O Be O O", "tags": "1110001110011001101110100001111000000010001001111010111100111110101110002211112111212211122112112221222112211121111121111221221112121211221111121111111111111111", "positions_angstrom": [[8.142, 6.938, 9.216], [8.849, 2.41, 9.905], [0.325, 5.557, 10.834], [5.177, 0.056, 6.918], [10.236, 8.836, 7.304], [8.065, 0.122, 8.617], [2.984, 2.946, 12.136], [1.647, 10.242, 10.279], [6.208, 8.646, 12.138], [1.141, 4.42, 7.698], [4.697, 5.555, 5.738], [2.472, 4.324, 12.826], [5.122, 7.549, 12.634], [2.021, 5.082, 5.333], [1.091, 3.98, 6.131], [0.287, 8.615, 11.608], [1.591, 10.169, 14.696], [6.965, 6.523, 6.881], [0.14, 9.638, 10.387], [4.731, 4.763, 9.552], [1.164, 6.247, 9.6], [5.476, 10.496, 8.481], [10.054, 4.299, 10.166], [4.266, 1.364, 6.519], [8.49, 2.088, 6.888], [3.159, 6.142, 5.863], [2.283, 10.496, 5.548], [5.38, 0.238, 10.079], [1.259, 4.953, 11.962], [1.283, 2.29, 10.114], [4.724, 6.186, 10.372], [9.384, 10.019, 6.508], [2.674, 8.983, 6.061], [4.204, 9.258, 6.639], [2.622, 1.268, 6.531], [8.585, 3.684, 6.545], [8.774, 4.814, 7.725], [2.877, 6.382, 7.45], [2.239, 1.109, 9.701], [6.706, 0.15, 6.312], [2.934, 7.616, 5.179], [1.292, 8.655, 6.893], [9.396, 0.127, 10.859], [8.154, 0.487, 7.039], [1.854, 2.555, 5.953], [7.388, 7.717, 11.481], [3.16, 4.513, 9.217], [5.348, 9.391, 10.915], [5.099, 3.512, 10.513], [9.471, 7.399, 7.111], [4.416, 2.482, 11.579], [7.084, 4.106, 5.954], [7.529, 4.947, 10.728], [8.263, 0.898, 9.991], [6.751, 1.025, 10.526], [2.678, 7.513, 11.695], [10.009, 3.853, 5.698], [5.543, 4.683, 8.101], [2.112, 9.634, 13.202], [9.593, 6.432, 11.375], [8.071, 6.465, 10.766], [3.717, 5.34, 12.669], [1.546, 8.235, 12.632], [2.164, 1.002, 8.091], [4.06, 6.665, 11.823], [2.068, 5.464, 8.514], [9.545, 4.602, 14.258], [3.903, 1.2, 10.276], [5.3, 1.64, 12.511], [8.352, 6.4, 7.744], [6.032, 5.204, 6.628], [10.206, 9.215, 8.885], [9.491, 3.55, 21.018], [1.985, 10.411, 20.399], [10.071, 2.054, 19.098], [2.374, 10.33, 17.658], [0.468, 8.627, 18.277], [2.039, 6.257, 16.399], [3.427, 8.811, 20.848], [8.087, 9.372, 18.984], [7.583, 6.428, 14.12], [9.094, 8.782, 17.428], [10.069, 8.894, 22.662], [5.948, 3.912, 19.637], [2.015, 1.816, 22.324], [3.196, 1.774, 20.661], [6.25, 9.897, 15.948], [5.109, 5.906, 19.802], [3.287, 1.546, 17.337], [4.245, 3.593, 20.814], [8.802, 1.631, 20.813], [0.63, 0.326, 18.766], [5.765, 9.652, 17.852], [6.926, 4.967, 21.558], [6.034, 0.16, 19.75], [6.198, 1.303, 15.448], [9.882, 7.244, 20.777], [7.328, 7.957, 22.589], [6.053, 6.831, 21.637], [9.948, 10.649, 17.096], [9.996, 10.386, 20.522], [1.62, 3.766, 20.524], [2.096, 8.862, 22.478], [6.937, 2.108, 19.921], [10.462, 10.169, 14.559], [0.742, 7.137, 22.238], [1.839, 7.026, 20.539], [2.064, 1.964, 18.906], [5.756, 7.536, 18.655], [2.671, 4.968, 18.703], [2.008, 5.241, 22.547], [3.596, 4.882, 16.903], [9.776, 6.969, 16.266], [3.97, 2.783, 15.687], [5.956, 3.349, 15.564], [3.59, 8.261, 18.876], [8.835, 5.454, 20.779], [7.664, 4.704, 19.008], [0.894, 3.778, 18.555], [5.21, 3.821, 17.72], [2.204, 8.18, 17.427], [3.139, 5.387, 20.838], [0.627, 3.599, 22.218], [4.886, 5.086, 15.166], [8.498, 8.754, 21.184], [10.011, 1.634, 22.506], [0.486, 5.806, 15.178], [10.096, 5.28, 18.989], [7.378, 7.191, 17.287], [7.495, 10.547, 21.182], [6.166, 6.569, 15.539], [10.032, 5.425, 22.559], [7.354, 4.705, 16.222], [5.512, 8.602, 20.4], [7.463, 7.113, 20.103], [0.816, 7.22, 13.686], [4.057, 6.977, 21.899], [4.423, 0.235, 21.086], [2.115, 8.944, 15.614], [8.122, 9.423, 15.743], [8.698, 5.453, 17.481], [4.585, 1.426, 18.848], [2.024, 3.239, 16.834], [0.803, 10.484, 22.112], [2.408, 2.764, 15.255], [7.025, 3.649, 13.9], [7.402, 1.47, 13.474], [8.935, 8.34, 13.846], [9.743, 0.643, 15.607], [9.579, 3.398, 15.308], [6.982, 9.62, 13.128], [2.143, 1.138, 15.165], [8.526, 3.952, 10.236], [4.729, 6.599, 17.192], [10.427, 2.838, 10.022], [10.162, 4.232, 16.606], [1.944, 4.08, 14.329], [7.996, 4.892, 14.096], [5.401, 8.359, 15.19], [9.179, 1.966, 15.103]]}, "run_times": ["melt and quench of 2 cells with the learned potential PET-MAD, 64 runs (160 atoms): 3,147 to 11,234 s each on 4 vCPUs (AMD EPYC, Intel Xeon).", "r²SCAN relaxation, 128 runs (160 atoms): 100 to 1,109 s each on 16 vCPUs (AMD EPYC, Intel Xeon).", "HSE06 single point, 4 runs (160 atoms): 388 to 697 s each on 16 vCPUs (AMD EPYC, Intel Xeon)."]}